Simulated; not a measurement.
{"formula": "Y2Co12P7", "space_group": "P-6", "property": "magnetic ground state among collinear orders", "method": {"name": "r²SCAN", "program": "dft", "known_error": "On metals of V to Ni other than oxides and halides in our tests, it told rightly whether a magnet has a net moment or is an antiferromagnet in 82 of 96, made strong magnets' net moments 14% too large on average, and gave moments to 13 of 22 that have no magnetic order. Its competing phases and elements may have used one too. Put on one zero, their energies agreed within 0.13 meV per atom in nine of ten, but about one magnetic run in fifty ended in another state."}, "notes": ["The moments are spins alone, and a site's is that within a sphere whose radius is about 0.4 of its atom's shortest bond.", "A label such as Co1 counts that element's sites, in the structure's order.", "The polarisation is averaged over about 0.1 eV.", "Moments that are too large can reverse the polarisation's sign, as they do in iron.", "In our tests r²SCAN made most magnetic metals' net moments too large, a few by over half. A weak moment can be several times too large, and even a large one may not be real."], "caution": "Some of these results are doubtful; see the notes after them.", "values": {"magnetic_order": "ferromagnetic", "kind_of_order_is_decided_in_this_method": true, "net_moment_μB_per_formula_unit": 9.14, "magnetisation_T": 0.43, "site_moments_μB": {"Co1": 0.82, "Co2": 0.61, "Co3": 0.46, "Co4": 1.44}, "spin_polarisation_at_fermi_level_percent": 76, "list_of_orders": [{"order": "parallel spins", "energy_meV_per_magnetic_atom": 0}, {"order": "spins opposed in none of the Co4–Co4 pairs at 3.63 Å and 2/3 of the Co1–Co2 pairs at 3.72 Å", "energy_meV_per_magnetic_atom": 13.1}, {"order": "spins opposed in all of the Co4–Co4 pairs at 3.63 Å (1.6 μB on only 1/3 of the Co)", "energy_meV_per_magnetic_atom": 57}]}, "measured": ["Measured: saturation moment per atom 0.1762 μB (powder, 1.4 K, pulsed-field magnetisation up to 56 T)."], "structure": {"cell": {"a": 8.904, "c": 3.633}, "sites": [["Y", "1a", 0, 0, 0], ["Y", "1d", "1/3", "2/3", 0.5], ["Co", "3j", 0.0943, 0.393, 0], ["Co", "3j", 0.3933, 0.2144, 0], ["Co", "3k", 0.05, 0.7652, 0.5], ["Co", "3k", 0.5474, 0.1214, 0.5], ["P", "1e", "2/3", "1/3", 0], ["P", "3j", 0.0779, 0.6346, 0], ["P", "3k", 0.2632, 0.0421, 0.5]], "relaxed_in": "r²SCAN", "starting_structure": "a calculated one from the Materials Cloud three-dimensional crystals database, as copied in the data set Massive Atomic Diversity"}, "ground_state": {"method": "r²SCAN", "program": "dft", "energy_above_hull_meV_per_atom": 0}, "notes_on_the_results": {"notes": ["By their coarse meshes of k-points, the list's energies can be several meV off.", "This is the lowest state found from 15 collinear starts. The list's distances and energies, per magnetic atom, are from rougher runs with fewer k-points, on the structure relaxed from parallel spins. With the two compared states relaxed and with the full k-points, the best other state lies 12.4 meV per magnetic atom higher. The list leaves out the state without moments, which lies at +147. The atoms that count as magnetic here are 3/4 of the Co."]}}